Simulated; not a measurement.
{"formula": "CaAu9Al2", "space_group": "I4_1/amd", "property": "orbital make-up of the electronic states", "method": {"name": "r²SCAN, with Löwdin's projections of the states", "program": "our DFT code", "known_error": "In our tests on 61 crystals, our DFT code and VASP agreed within 0.05 eV on a centre and 1 point on a share nine times in ten, but another choice of orbitals often changes a share by 10 to 60% of itself, and typically moves a centre by 0.1 eV, or by 0.3 for an early metal's d and 0.7 for a metal's p."}, "notes": ["Our DFT code projects the states on free atoms' orbitals, made orthogonal by Löwdin's method, and our own script averages over energy, so counts and shares are approximate.", "A shell's centre is the mean energy of the middle 80% of its filled states, over all its element's atoms, and its marks are the means around their 10% and 90% points. Its count includes its share of the bonds, so a formally empty shell has one too.", "Energies are from the Fermi level, and states are counted down to −12 eV, or −17 for Al 3p. A shell may have gaps between its marks, so its centre is a mean and needn't be a level. Weight in a distant band can pull a mark far out, and the centre too.", "Densities of states are of both spins, and are converged to about 5%, except beside narrow peaks and in dips. Those at the Fermi level are averaged over about 0.1 eV, so beside a steep edge they take in its tail.", "The empty d shell of Ca is projected on for the shares, and not for the counts.", "The d shell of Ca is wide enough to take in part of the neighbours' states, so its weight at the Fermi level can be too high.", "These states are calculated without spin–orbit coupling, which would split Au 5d."], "caution": "Some of these results are doubtful; see the notes after them.", "values": {"filled_shells": {"Au 5d": {"electrons_per_atom": 9.7, "centre_eV": -4.86, "lower_mark_eV": -6.7, "upper_mark_eV": -3.0}, "Al 3p": {"electrons_per_atom": 2.6, "centre_eV": -4.43, "lower_mark_eV": -7.8, "upper_mark_eV": -0.5}}, "states_at_the_fermi_level_per_eV_per_atom": 0.32, "mean_states_per_eV_per_atom_in_ranges_from_the_fermi_level": {"−1.5 to 0 eV": 0.31, "−0.3 to 0 eV": 0.31, "0 to 0.3 eV": 0.4, "0 to 1.5 eV": 0.33}, "shares_at_the_fermi_level_percent": {"Al 3p": 25, "Au 5d": 22, "Ca 3d": 10, "the rest": 42}, "states_at_the_fermi_level_per_eV_per_atom_of_its_element": {"Ca 3d": 0.39, "Au 5d": 0.096, "Al 3p": 0.49}}, "structure": {"origin_choice": 2, "cell": {"a": 11.246, "c": 7.047}, "sites": [["Ca", "4a", 0, 0.75, 0.125], ["Au", "4b", 0, 0.25, 0.375], ["Au", "32i", 0.1213, 0.057, 0.1755], ["Al", "8d", 0, 0, 0.5]], "relaxed_in": "r²SCAN", "starting_structure": "a calculated one from the Alexandria database"}, "ground_state": {"method": "r²SCAN", "program": "our DFT code", "energy_above_hull_meV_per_atom": 40, "magnetic_order": "none"}, "notes_on_the_results": {"notes": ["Within 1.5 eV of the Fermi level the density of states, per eV and atom and averaged over about 0.1 eV, is highest (0.42) at +0.20 eV. Within 1.5 eV of the Fermi level it is lowest (0.20) at +1.40 eV.", "The rest of the states lies in shells that aren't named, such as most elements' outer s, or in no orbital, as between the atoms. At the Fermi level it is so large that the named shells are a poor description. Most metals' empty p shells aren't projected on, so their neighbours' counts and shares take in part of that weight."]}, "run_times": {"this_property": ["Our DFT code, r²SCAN single point with density of states, 2 runs (24 atoms, 6×6×6 k-mesh, 11×11×11 k-mesh for the density of states): 84 s to 2.1 min each on 16 vCPUs (Intel Xeon).", "Of these, the runs added for the analysis of the shells (methods run: r²SCAN) used 22 vCPU-minutes.", "Of these, the runs added for the analysis of the Fermi level (methods run: r²SCAN) used 34 vCPU-minutes.", "A calculation may also rest on runs that weren't added for it."]}}